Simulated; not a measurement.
{"formula": "YZnPO", "space_group": "R-3m", "property": "Seebeck coefficient against doping and temperature", "of": {"carriers": "electrons"}, "method": {"name": "Boltzmann equation at a constant relaxation time, on HSE06's bands with spin–orbit coupling, as our own script fitted them to its levels and r²SCAN's", "program": "The DFT code and BoltzTraP2 26.3.1", "known_error": "In our only tests with gaps over 1 eV in r²SCAN, on three oxides and TiCoSb, whose gaps reach 2.2 eV, it fell short of all 14 measured coefficients, typically by a third. Our checks add no k-points between the lines that a note describes, so a value can occasionally be off by several times what they show, above all where many bands cross near an edge, as in a supercell."}, "notes": ["Each mass is that of one parabolic band with as many electrons and the same conductivity or Seebeck coefficient.", "The values without an axis are for grains of all orientations side by side.", "While one sign of carrier conducts, the coefficient depends on how the relaxation time changes with energy, and not on its length. The second set of values has scattering in proportion to the density of states, which in doped crystals missed measurements by more, nearly always falling short, and sometimes had the wrong sign.", "The highest power factor is sought among the dopings of 10¹⁷ to 10²¹ per cm³ that give the coefficient the carriers' own sign, and leave the Fermi level within 0.5 eV of the gap.", "Doping only moves the Fermi level in the static crystal's bands, which is crude at 10²¹ per cm³. Phonon drag and polarons are left out, and whether the crystal can be so doped or so heated isn't calculated.", "The remaining notes are on the crystal's structure and ground state.", "The gap in r²SCAN is typically 20 to 30% too narrow, by our tests."], "caution": "The crystal's structure or ground state is in some doubt; see the notes after the results.", "structure": {"cell": {"a": 3.875, "c": 30.299}, "sites": [["Y", "6c", 0, 0, 0.1203], ["Zn", "6c", 0, 0, 0.3037], ["P", "6c", 0, 0, 0.3877], ["O", "6c", 0, 0, 0.1945]], "relaxed_in": "r²SCAN", "starting_structure": "a calculated one from the Materials Project"}, "values": {"net_doping_per_cm3": [1e+18, 1e+19, 1e+20, 1e+21], "seebeck_coefficient_microvolt_per_K": {"300 K": [-562, -371, -207, -69], "600 K": [-686, -488, -295, -119], "900 K": [-736, -538, -341, -152]}, "seebeck_coefficient_with_scattering_by_density_of_states_microvolt_per_K": {"300 K": [-390, -203, -78, -50], "600 K": [-561, -366, -191, -81], "900 K": [-648, -451, -262, -108]}, "seebeck_coefficient_by_axis_microvolt_per_K": {"a": {"300 K": [-573, -381, -211, -70], "600 K": [-690, -492, -298, -120], "900 K": [-738, -540, -343, -154]}, "c": {"300 K": [-531, -343, -193, -66], "600 K": [-674, -476, -286, -115], "900 K": [-728, -530, -334, -149]}}, "conductivity_over_relaxation_time_1e18_per_ohm_m_s": {"300 K": [0.057, 0.56, 5.2, 43], "600 K": [0.047, 0.47, 4.6, 40], "900 K": [0.041, 0.41, 4.1, 37]}, "conductivity_over_relaxation_time_by_axis_1e18_per_ohm_m_s": {"a": {"300 K": [0.061, 0.61, 5.9, 50], "600 K": [0.054, 0.53, 5.3, 47], "900 K": [0.048, 0.48, 4.8, 44]}, "c": {"300 K": [0.047, 0.45, 3.8, 28], "600 K": [0.033, 0.33, 3.2, 26], "900 K": [0.028, 0.28, 2.7, 24]}}, "undoped_seebeck_coefficient_microvolt_per_K": {"900 K": 36}, "undoped_seebeck_coefficient_with_scattering_by_density_of_states_microvolt_per_K": {"900 K": 607}, "undoped_seebeck_coefficient_by_axis_microvolt_per_K": {"a": {"900 K": 194}, "c": {"900 K": -1203}}, "undoped_conductivity_over_relaxation_time_1e18_per_ohm_m_s": {"900 K": 4.1e-05}, "undoped_conductivity_over_relaxation_time_by_axis_1e18_per_ohm_m_s": {"a": {"900 K": 5.5e-05}, "c": {"900 K": 1.4e-05}}, "undoped_carriers_of_each_sign_per_cm3": {"900 K": 470000000000000.0}, "fermi_level_above_the_conduction_band_bottom_eV": {"300 K": [-0.07, -0.01, 0.06, 0.18], "600 K": [-0.25, -0.13, 0.0, 0.17], "900 K": [-0.44, -0.26, -0.08, 0.14]}, "conductivity_mass_in_electron_masses": {"300 K": [0.5, 0.5, 0.54, 0.66], "600 K": [0.6, 0.61, 0.62, 0.7], "900 K": [0.68, 0.68, 0.69, 0.76]}, "seebeck_mass_in_electron_masses": {"300 K": [1.7, 1.8, 2.2, 2.4], "600 K": [2.2, 2.2, 2.3, 2.2], "900 K": [2.2, 2.2, 2.2, 2.1]}, "highest_power_factor_over_relaxation_time_1e10_W_per_m_K2_s": {"300 K": 28, "600 K": 62, "900 K": 88}, "doping_at_that_power_factor_per_cm3": {"300 K": 3e+20, "600 K": 6e+20, "900 K": 8e+20}, "seebeck_coefficient_at_that_power_factor_microvolt_per_K": {"300 K": -133, "600 K": -158, "900 K": -170}, "gap_of_these_bands_eV": 2.02}, "ground_state": {"method": "r²SCAN", "program": "dft", "energy_above_hull_meV_per_atom": 0, "magnetic_order": "none"}, "notes_on_the_results": {"notes": ["The bands are r²SCAN's, corrected by a fit to HSE06's own levels at 48 k-points. Near the edges the fit misses a point that is left out of it by about 3 meV, on average.", "The bands have a gap of 2.02 eV, against a gap of 1.56 eV in r²SCAN with spin–orbit coupling.", "Within 0.3 eV of their bottom, the conduction bands have minima at Γ (one valley), at the zone-boundary point k = (0, 0.5, 1) (3 valleys, 0.04 eV higher) and at a point near k = (0.31, 0.31, 0) (6 valleys, 0.08 eV higher). Here k is in the reciprocal axes of the conventional cell. Valleys with a barrier of under 15 meV between them count as one. Where two bands cross, the interpolation can make the crossing look like a valley.", "The sums count the calculated bands' states within 1.2 eV of the band edges, with BoltzTraP2's limit on the Fermi function's argument (fd._FD_XMAX) set to 60. For the second set, our script finds the mean squared velocity at each energy in bins of 0.005 meV, on up to eight randomly shifted k-meshes.", "BoltzTraP2 interpolated the bands from 530 k-points that symmetry leaves distinct, and misses further points near the edges by about 1 meV. The crystal's lattice planes lie up to 10.1 Å apart, so each k-point near a band edge was put on a line of 12 across the zone, at right angles to those planes. As a check, the sums were repeated with lines of half as many, and with a Fourier series that is smoother from one line to the next, each time with other random shifts. That changes the given tables of Seebeck coefficients and conductivities by 1% or less, with a coefficient's size taken as at least 86 μV/K and at most 500.", "The undoped values hang on the gap, and the coefficient above all on the assumption that electrons and holes have the same relaxation time. At 900 K they hold only for a perfect crystal, since a real one's defects can outnumber so few carriers. At 300 and 600 K so few carriers cross the gap that they aren't given.", "The remaining notes are on the crystal's structure and ground state.", "Learned potentials relaxed some other structures of this formula and put them higher, and DFT didn't calculate them, so one may still be lower."]}, "run_times": {"this_property": ["r²SCAN+SOC single point with band energies, 6 runs (8 atoms, 100 k-points): from 11 s (bands at 77 k-points) to 21 s (bands at 163 k-points) on 16 vCPUs, summing to 87 s.", "r²SCAN+SOC single point with band energies, 2 runs (8 atoms, 100 k-points): 13 s (bands at 8 k-points) and 15 s (bands at 4 k-points) on 4 vCPUs (AMD EPYC).", "Gaussian-process model of a hybrid's correction to the bands, 3 runs: 1 s each on 4 vCPUs (AMD EPYC), summing to 3 s.", "HSE06+SOC single point with band energies, 2 runs (8 atoms, 49 k-points, light settings): 47 s (bands at 22 k-points) and 55 s (bands at 18 k-points) on 16 vCPUs (AMD EPYC).", "BoltzTraP2, band interpolation and Boltzmann transport, 3 runs (8 atoms, 8 bands): from 16 s to 22 s (both of those: 530 irreducible k-points) on 4 vCPUs (AMD EPYC), summing to 58 s.", "BoltzTraP2, band interpolation and search for valleys (8 atoms, 8 bands, 255 irreducible k-points): 6 s on 4 vCPUs (AMD EPYC).", "Together these used 57 vCPU-minutes."]}}